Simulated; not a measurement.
{"formula": "VAgAu6", "space_group": "P4/mmm", "property": "orbital make-up of the electronic states", "method": {"name": "r²SCAN, with Löwdin's projections of the states", "program": "our DFT code", "known_error": "In our tests on 61 crystals, our DFT code and VASP agreed within 0.05 eV on a centre and 1 point on a share nine times in ten, but another choice of orbitals often changes a share by 10 to 60% of itself, and typically moves a centre by 0.1 eV, or by 0.3 for an early metal's d and 0.7 for a metal's p."}, "notes": ["Our DFT code projects the states on free atoms' orbitals, made orthogonal by Löwdin's method, and our own script averages over energy, so counts and shares are approximate.", "A shell's centre is the mean energy of the middle 80% of its filled states, over all its element's atoms, and its marks are the means around their 10% and 90% points. Its count includes its share of the bonds, so a formally empty shell has one too.", "Energies are from the Fermi level, and states are counted down to −12 eV, or −17 for V 3d. A shell may have gaps between its marks, so its centre is a mean and needn't be a level. Weight in a distant band can pull a mark far out, and the centre too.", "Densities of states are of both spins, and are converged to about 5%, except beside narrow peaks and in dips. Those at the Fermi level are averaged over about 0.1 eV, so beside a steep edge they take in its tail.", "The rest of the states lies in shells that aren't named, such as most elements' outer s, or in no orbital, as between the atoms. Most metals' empty p shells aren't projected on, so their neighbours' counts and shares take in part of that weight.", "These states are calculated without spin–orbit coupling, which would split Au 5d.", "The remaining notes are on the crystal's structure and ground state.", "r²SCAN can give a metal moments that are too large, or that the real one lacks, and can choose the wrong order."], "structure": {"cell": {"a": 4.099, "c": 8.218}, "sites": [["V", "1a", 0, 0, 0], ["Ag", "1b", 0, 0, 0.5], ["Au", "1c", 0.5, 0.5, 0], ["Au", "1d", 0.5, 0.5, 0.5], ["Au", "4i", 0, 0.5, 0.2446]], "relaxed_in": "r²SCAN", "starting_structure": "a calculated one from the Alexandria database"}, "values": {"filled_shells": {"V 3d": {"electrons_per_atom": 3.8, "centre_eV": -1.23, "lower_mark_eV": -5.0, "upper_mark_eV": -0.1}, "Ag 4d": {"electrons_per_atom": 9.9, "centre_eV": -4.52, "lower_mark_eV": -6.2, "upper_mark_eV": -2.9}, "Au 5d": {"electrons_per_atom": 9.7, "centre_eV": -4.43, "lower_mark_eV": -6.3, "upper_mark_eV": -2.5}}, "states_at_the_fermi_level_per_eV_per_atom": 0.64, "mean_states_per_eV_per_atom_in_ranges_from_the_fermi_level": {"−1.5 to 0 eV": 0.49, "−0.3 to 0 eV": 0.97, "0 to 0.3 eV": 0.4, "0 to 1.5 eV": 0.39}, "shares_at_the_fermi_level_percent": {"V 3d": 48, "Au 5d": 20, "Ag 4d": 1, "the rest": 31}, "states_at_the_fermi_level_per_eV_per_atom_of_its_element": {"V 3d": 2.44, "Ag 4d": 0.034, "Au 5d": 0.17}}, "ground_state": {"method": "r²SCAN", "program": "our DFT code", "energy_above_hull_meV_per_atom": 54, "magnetic_order": "antiferromagnetic"}, "notes_on_the_results": {"notes": ["Within 1.5 eV of the Fermi level the density of states, per eV and atom and averaged over about 0.1 eV, is highest (1.03) at −0.20 eV. It stays above half of that from −0.68 to +0.08 eV. Within 1.5 eV of the Fermi level it is lowest (0.18) at +0.40 eV."]}, "run_times": {"this_property": ["Our DFT code, r²SCAN single point with density of states (16 atoms, 7×7×7 k-mesh, 12×12×12 k-mesh for the density of states, spin-polarised): 2.7 min on 16 vCPUs (AMD EPYC)."]}}